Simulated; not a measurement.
{"fragment": "C6H6", "formula": "C6H6", "abbreviations": {"C6H6": "benzene, C6H6"}, "face": "hexagonal MoSi₂(10-11)", "about": "Part of a network of reactions for the thermal atomic layer deposition of MoSi2 on itself. The slab was cut from the crystal at rev-vdW-DF2's lattice (a = 4.612, c = 6.600 Å), and is 6.8 Å thick, with its lowest 45% of atoms held and Si outermost. In rev-vdW-DF2 it had the lowest surface energy, by only 0.7%, of 24 endings of 6 low-index faces that aren't polar, each in its smallest cell, at chemical potentials midway between those of the film's equilibria with its two neighbouring solids. In rev-vdW-DF2's tests of this slab with Cl, CO and an adatom, a finer k-mesh than the energies' moved an energy of adsorption by up to 0.02 eV (1.5%), a wider cell (where the site was the same) by 0.02 eV (1.3%), and more held layers by 0.03 eV (2.0%), where the percentages are of those energies' mean size. The solid MoSi2 of a cycle's reactions is the usual form, against which this one's static energy is +0.028 eV an atom in rev-vdW-DF2. The film is taken to be this form of the crystal, though it may grow in another, or be amorphous.", "method": "Plane-wave PAW DFT. rev-vdW-DF2 made the structures and vibrations, from starts that learned potentials proposed, and r²SCAN+rVV10, optB88-vdW and RPBE are single points on those structures. optB88-vdW is close kin to rev-vdW-DF2, so their agreement shows little, and RPBE has no dispersion, so it binds large fragments too weakly. A star marks what is adsorbed. Each fragment is alone in its cell on a clean face, where a film that grows is crowded and rough. Energies are electronic, with no zero-point energy unless they say so. The slab is Mo18Si42, with its lowest 27 atoms held, in a cell of 1.07 nm² by 22.5 Å, with a dipole correction. Its k-mesh is 2×2 shifted for structures and 3×3 for energies, which are extrapolated from a Gaussian smearing of 0.2 eV. Each energy had a search for lower electronic states. rev-vdW-DF2's also tested for a magnet, and the other methods have spin only where it found one. Free molecules and solids were relaxed in rev-vdW-DF2 too, in cells and meshes of their own, and each method has one cutoff for them and the slab. Atoms count as bonded within 1.22 times the sum of their covalent radii plus 0.1 Å, and hollows of different stacking aren't told apart. Wavenumbers are with the slab held still, so by the reduced mass the stretch of a bond to one of its atoms is too low, by up to about half where that atom is much the lighter.", "search": "The learned potential PET-MAD relaxed 112 starts, which were made by docking it at random sites. It then tried 96 changes to the lowest. Another learned potential relaxed 144 more starts. DFT relaxed 5 of the proposed structures.", "known_errors": ["Against 9 binding energies of H, O and small molecules on Ru, Rh and Ir, derived from measurements, the mean absolute error was 0.33 eV (29% of the mean size) in rev-vdW-DF2, 0.49 (43%) in r²SCAN+rVV10, 0.33 (29%) in optB88-vdW and 0.29 (25%) in RPBE. In rev-vdW-DF2, all of them were too strong. RPBE's error is mostly that of NH₃ and two alkanes, which it binds too weakly or not at all. In rev-vdW-DF2, 7 differences between them of over 0.2 eV (0.61 on average) were 25% off, and 100% had the right sign. So rev-vdW-DF2 missed our pass mark (0.2 eV and 25%, with differences under 50% off and 85% right in sign). Trends between faces are barely tested. No measured case had a halogen, a precursor or a large ligand, or was on Mo or a compound.", "A random 75 early fragments were searched again, about three times as hard and from another seed. In rev-vdW-DF2 that found a state over 0.1 eV lower (3% of a mean formation energy) in 6 of them, by at most 0.8 eV. The larger ones among them had had about 50 to 65 starts on PET-MAD, where later ones have 112."], "adsorption_energy_eV": {"reaction": "C6H6(g) → C6H6*", "rev-vdW-DF2": -0.49, "r²SCAN+rVV10": -0.51, "optB88-vdW": -0.6, "RPBE": 0.24, "range": "0.84 eV, 183% of their mean size (0.11 eV without RPBE)", "signs": "differ, but only by RPBE's"}, "formation_energy_eV": {"reaction": "6 CH4(g) → C6H6* + 9 H2(g)", "rev-vdW-DF2": 5.87, "r²SCAN+rVV10": 6.76, "optB88-vdW": 5.68, "RPBE": 7.23, "range": "1.55 eV, 24% of their mean size (1.08 eV without RPBE)", "signs": "agree"}, "desorption": {"about": "Whole, by detailed balance with an ideal gas, assuming that every collision sticks with no barrier, on 15 sites a nm². It may react sooner. The adsorbate's atoms vibrate harmonically on a rigid slab, with imaginary modes and those under 50 cm⁻¹ raised to that, which understates the entropy of what is loosely bound.", "°C": [200, 300, 400], "rev-vdW-DF2_zero_point_change_on_adsorbing_eV": 0.02, "free_energy_of_adsorption_at_10_Pa_eV": {"rev-vdW-DF2": [0.6, 0.81, 1.02], "r²SCAN+rVV10": [0.58, 0.79, 1.0], "optB88-vdW": [0.5, 0.71, 0.92]}, "log10_rate_constant_per_s": {"rev-vdW-DF2": [10.4, 11.1, 11.6], "r²SCAN+rVV10": [10.2, 10.9, 11.4], "optB88-vdW": [9.3, 10.2, 10.8], "range": [1.1, 0.9, 0.8]}, "unbound_at_this_structure_or_too_weakly_bound_for_a_rate_in": ["RPBE"]}, "in_rev-vdW-DF2": {"bonded": "no bond to the slab", "bonds_to_the_slab_Å": "none, and the nearest contact is 3.31 Å", "own_bonds_Å": {"C1–C3": 1.4, "C3–C5": 1.4, "C5–C7": 1.4, "C7–C9": 1.4, "C1–C11": 1.4, "C9–C11": 1.4}, "bader_charge_e": 0.01, "bader_charges_e": {"C1": -0.02, "C3": -0.02, "C5": -0.03, "C7": -0.02, "C9": -0.04, "C11": -0.02}, "work_function_eV": {"clean": 5.07, "with_it": 4.82}, "largest_move_of_a_slab_atom_Å": 0.01, "wavenumbers_cm-1": "23 32 46 62 77 85 390 394 601 601 674 696 836 839 955 956 982 989 998 1032 1036 1145 1162 1165 1338 1339 1466 1467 1579 1582 3063 3069 3076 3085 3086 3096", "poses_and_their_eV_above_it_on_the_structures_mesh": [["no bond to the slab", 0.0], ["C to 1 Si (×4)", 0.4]], "structure_Å": "C1 0.00 0.00 2.82; H2 -1.04 -0.31 2.71; C3 0.99 -0.95 3.11; H4 0.72 -2.00 3.22; C5 2.32 -0.55 3.25; H6 3.09 -1.28 3.47; C7 2.66 0.80 3.09; H8 3.71 1.11 3.19; C9 1.68 1.74 2.80; H10 1.95 2.80 2.68; C11 0.34 1.34 2.67; H12 -0.43 2.08 2.43"}, "run_times": ["a search for a fragment's poses with the learned potential PET-MAD (72 atoms): 733 s on 16 vCPUs (Intel Xeon).", "relaxations with a learned potential, and not DFT (72 atoms): 21 s on one shared H100.", "rev-vdW-DF2 relaxation of a slab, 6 runs (60 to 72 atoms): 35 to 467 s each on 16 vCPUs (AMD EPYC, Intel Xeon).", "rev-vdW-DF2 single point on a slab, with a search for lower electronic states, 3 runs (60 to 72 atoms): 17 to 276 s each on 16 vCPUs (AMD EPYC, Intel Xeon).", "r²SCAN+rVV10 single point on a slab, with a search for lower electronic states, 2 runs (60 to 72 atoms): 57 to 61 s each on 16 vCPUs (AMD EPYC).", "optB88-vdW single point on a slab, with a search for lower electronic states, 2 runs (60 to 72 atoms): 74 to 101 s each on 16 vCPUs (Intel Xeon).", "RPBE single point on a slab, with a search for lower electronic states, 2 runs (60 to 72 atoms): 34 to 48 s each on 16 vCPUs (Intel Xeon).", "rev-vdW-DF2 force constants of an adsorbate by finite differences in the DFT code, 2 runs (72 atoms): 236 to 594 s each on 16 vCPUs (AMD EPYC, Intel Xeon)."]}